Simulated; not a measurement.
{"formula": "LaNi2AsN", "space_group": "Cmcm", "property": "vacancy", "of": {"defect": "N vacancy", "charge": 0}, "method": {"name": "r²SCAN supercell, relaxed in a fixed cell", "program": "dft", "known_error": "In 25 pure metals the vacancy's energy was 0.3 eV from the measured one on average and up to 1.1 eV off; no alloy or metallic compound was checked, and of magnetic compounds only two oxides, whose O vacancies were 0.3 and 0.9 eV too high."}, "notes": ["It is in a supercell of 60 atoms that repeats every 10.5 Å.", "In the compound the chemical potential of N is at most its element's, and wherever it is lower, the vacancy costs less by as much."], "values": {"formation_energy_with_its_atom_put_in_its_element_eV": 1.0, "the_same_with_no_atom_moved_eV": 1.56, "element_as": "N₂ molecules", "change_of_net_moment_muB": 0.0}, "structure": {"cell": {"a": 3.702, "b": 11.374, "c": 6.919}, "sites": [["La", "4c", 0, 0.4616, 0.25], ["Ni", "8f", 0, 0.1689, 0.0533], ["As", "4c", 0, 0.7319, 0.25], ["N", "4a", 0, 0, 0]], "relaxed_in": "r²SCAN", "starting_structure": "a calculated one from the Materials Project"}, "ground_state": {"method": "r²SCAN", "program": "dft", "energy_above_hull_meV_per_atom": 0, "magnetic_order": "none"}, "notes_on_the_results": {"notes": ["Relaxing moves the nearest atoms: 2 Ni by 0.32 Å outwards.", "A learned potential (PET-OMat) gave DFT its first guess, and found no other low minimum by pushing the atoms around this vacancy. From the undistorted crystal, DFT reached the same energy."]}, "run_times": {"this_property": ["The learned potential PET-OMat, relaxations of a supercell with a vacancy (59 atoms, 1 defect position): 25 s on 16 vCPUs (Intel Xeon).", "r²SCAN relaxation in a fixed cell, 3 runs (16 k-points): from 23 s (60 atoms, 4 steps) to 39 s (59 atoms, 5 steps) on 16 vCPUs (Intel Xeon), summing to 90 s.", "r²SCAN single point, 7 runs: from 19 s (10 atoms, 1,152 k-points) to 4.7 min (59 atoms, 192 k-points) on 16 vCPUs (Intel Xeon), summing to 7.8 min.", "r²SCAN single point (10 atoms, 96 k-points): 10 s on 4 vCPUs (Intel Xeon).", "Together these used 2.6 vCPU-hours.", "Its runs, timed or not, include those on the perfect crystal, but not any shared ones behind its element's energy."]}}